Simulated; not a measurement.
{"formula": "Ge3TeSe2", "space_group": "P3m1", "property": "point defect", "of": {"defect": "interstitial H"}, "method": {"name": "HSE06 supercell at one k-point, with the atoms held where r²SCAN+rVV10 left them after a search in PBEsol, and corrected for its size", "program": "VASP 6.6.1, with our DFT code for the band gap and the permittivities, our DFT code for the step to the valence-band top, and pydefect 0.10.1 for the correction", "known_error": "Hydrogen's levels were 0.09 eV from measured ones on average in eight semiconductors. Any check of this hybrid's levels against measurement, here or in the notes, used r²SCAN's step from the supercell's highest filled level to the valence-band top. None was repeated with the hybrid's own step, which is used here. That step is calculated in our DFT code, and is taken to be the same in VASP."}, "notes": ["Charges from +1 to −1 were calculated, in a supercell of 54 atoms whose images lie 12.0 Å apart. There, at one mean-value k-point, away from Γ, VASP relaxed 14 defect structures with PBEsol, and then, with r²SCAN+rVV10, the best at each charge that the defect held. A relaxation stops, often at its first step in the second functional, once it is predicted to gain under 4 meV more in the first or 8 meV in the second, and that gain is counted. One that runs out of steps may have up to 50 meV left. The size correction (after Kumagai and Oba) uses a static permittivity of 35 to 99 by axis.", "Only its likeliest places were calculated, so a lower one may have been missed. Only the nearest neighbours are listed, so longer bonds may be left out.", "The remaining notes are on the crystal's structure and ground state.", "Without spin–orbit coupling, a narrow gap in r²SCAN+rVV10 of a compound of Sb, Te, Hg or Tl can be too wide as well as too narrow.", "With spin–orbit coupling a gap in r²SCAN+rVV10 is usually too narrow, so it needn't be nearer the real one than the gap without."], "structure": {"cell": {"a": 4.007, "c": 10.456}, "sites": [["Ge", "1a", 0, 0, 0], ["Ge", "1b", "1/3", "2/3", 0.323], ["Ge", "1c", "2/3", "1/3", 0.6801], ["Te", "1a", 0, 0, 0.4702], ["Se", "1b", "1/3", "2/3", 0.8038], ["Se", "1c", "2/3", "1/3", 0.1246]], "relaxed_in": "r²SCAN+rVV10", "starting_structure": "a calculated one from the Open Quantum Materials Database"}, "values": {"host_band_gap_eV": 0.69, "stable_charges": [1, -1], "transition_levels": [{"charges": "+1/-1", "above_valence_band_eV": 0.44, "below_conduction_band_eV": 0.26}]}, "ground_state": {"method": "r²SCAN+rVV10", "program": "our DFT code", "energy_above_hull_meV_per_atom": 55, "magnetic_order": "none"}, "notes_on_the_results": {"notes": ["VASP then ran HSE06 on three of the defect's structures and on the perfect cell, with the atoms held. Those are the states that were stable in r²SCAN or might become so, and the hybrid hasn't tested any other charge. The valence-band top is the perfect cell's highest level, moved by HSE06's own step from its k-point to the true top, and the gap of 0.7 eV is HSE06's by our DFT code. These values leave out spin–orbit coupling, which narrows the ground state's gap by 0.12 eV. The step from the perfect cell's highest filled level to the valence-band top is 0.16 eV, by two HSE06 runs in our DFT code on r²SCAN+rVV10's structures: the perfect supercell at its one k-point, and the crystal's own cell on a k-mesh. Having only one k-point shifts that level, usually downwards through the exact exchange, and counting the step from it cancels that error.", "As the Fermi level rises through the gap, the defect's charge goes from +1 to −1. (+1/−1) lies 0.44 eV above the valence-band top and 0.26 eV below the conduction-band bottom. It takes more than one electron at once (negative U), and there the charge 0 lies 0.24 eV higher.", "Counting from the valence-band top, the study from r²SCAN+rVV10's energies, in the same gap, has (+1/−1) at 0.38 eV.", "At a charge of +1, it has 1 Ge at 1.56 Å. At a charge of −1, it has 1 Ge at 1.63 Å."]}, "run_times": {"this_property": ["Our DFT code, r²SCAN single point, 2 runs (6 atoms): 5 s (72 k-points) and 8 s (243 k-points) on 4 vCPUs.", "Our DFT code, r²SCAN single point with band energies (6 atoms, 192 k-points, bands at 124 k-points): 11 s on 16 vCPUs (Intel Xeon).", "Our DFT code, r²SCAN single point with band energies, 2 runs (6 atoms, 192 k-points): 6 s (bands at 15 k-points) and 14 s (bands at 39 k-points) on 4 vCPUs.", "Our DFT code, HSE06 single point with band energies, 2 runs (6 atoms, 144 k-points): 58 s (bands at 1 k-point) and 1.9 min (bands at 5 k-points) on 16 vCPUs.", "Our DFT code, r²SCAN single point with band energies (6 atoms, 144 k-points, bands at 4 k-points): 9 s on 4 vCPUs (Intel Xeon Platinum 8488C).", "Our DFT code, r²SCAN DFPT Γ-point phonons, permittivity and Born charges with their ground state (6 atoms, 243 k-points, 1,125-point k-mesh for the density and further k-points of its own for the field's response): 12 min on 4 vCPUs (Intel Xeon Platinum 8488C).", "pydefect, finite-size charge corrections, 16 runs: 2 to 3 s each on 4 vCPUs (AMD EPYC), summing to 41 s.", "Our DFT code, HSE06 single point of the perfect supercell for the step to the valence-band top (54 atoms, 1 k-point): 59 s on 16 vCPUs (Intel Xeon).", "Our DFT code, HSE06 single point with band edges for the step to the valence-band top (6 atoms, 147 k-points): 78 s on 16 vCPUs (Intel Xeon).", "Its runs, timed or not, include those on the perfect crystal, and the semilocal search for the defect's structures."]}}